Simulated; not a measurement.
{"fragment": "BO", "formula": "BO", "face": "tetragonal MoSi₂(112)", "about": "Part of a survey of atoms and small clusters of C, B, Si and P, some with N or O, which a precursor or co-reactant might leave in the thermal atomic layer deposition of MoSi2 on itself. The slab was cut from the crystal at rev-vdW-DF2's lattice (a = 3.215, c = 7.867 Å), and is 8.3 Å thick, with its lowest 57% of atoms held and Si outermost. In rev-vdW-DF2 it had the lowest surface energy of 19 endings of 9 low-index faces that aren't polar, each in its smallest cell, at chemical potentials midway between those of the film's equilibria with its two neighbouring solids. In rev-vdW-DF2's tests of this slab with Cl, CO and an adatom, a finer k-mesh than the energies' moved an energy of adsorption by up to 0.02 eV (1.8%), a wider cell (where the site was the same) by 0.03 eV (2.3%), and more held layers by 0.09 eV (7.4%), where the percentages are of those energies' mean size. Its outer atoms shift off their symmetric places, in patterns that lie within 0.02 eV a cell of one another. The film is taken to be this form of the crystal, though it may grow in another, or be amorphous.", "method": "Plane-wave PAW DFT. rev-vdW-DF2 made the structures and vibrations, from starts that learned potentials proposed, and r²SCAN+rVV10, optB88-vdW and RPBE are single points on those structures. optB88-vdW is close kin to rev-vdW-DF2, so their agreement shows little, and RPBE has no dispersion, so it binds large fragments too weakly. A star marks what is adsorbed. Each fragment is alone in its cell on a clean face, where a film that grows is crowded and rough. Energies are electronic, with no zero-point energy unless they say so. The slab is Mo24Si60, with its lowest 48 atoms held, in a cell of 1.24 nm² by 25 Å, with a dipole correction. Its k-mesh is 2×2 shifted for structures and 3×3 for energies, which are extrapolated from a Gaussian smearing of 0.2 eV. Each energy had a search for lower electronic states. rev-vdW-DF2's also tested for a magnet, and the other methods have spin only where it found one. Free molecules and solids were relaxed in rev-vdW-DF2 too, in cells and meshes of their own, and each method has one cutoff for them and the slab. Atoms count as bonded within 1.22 times the sum of their covalent radii plus 0.1 Å, and hollows of different stacking aren't told apart. Wavenumbers are with the slab held still, so by the reduced mass the stretch of a bond to one of its atoms is too low, by up to about half where that atom is much the lighter.", "search": "The learned potential PET-MAD relaxed 40 starts, which were made by docking it at random sites. It then tried 16 changes to the lowest. Another learned potential relaxed 48 more starts. DFT relaxed 5 of the proposed structures.", "known_errors": ["Against 9 binding energies of H, O and small molecules on Ru, Rh and Ir, derived from measurements, the mean absolute error was 0.33 eV (29% of the mean size) in rev-vdW-DF2, 0.49 (43%) in r²SCAN+rVV10, 0.33 (29%) in optB88-vdW and 0.29 (25%) in RPBE. In rev-vdW-DF2, all of them were too strong. RPBE's error is mostly that of NH₃ and two alkanes, which it binds too weakly or not at all. In rev-vdW-DF2, 7 differences between them of over 0.2 eV (0.61 on average) were 25% off, and 100% had the right sign. So rev-vdW-DF2 missed our pass mark (0.2 eV and 25%, with differences under 50% off and 85% right in sign). Trends between faces are barely tested. No measured case had a halogen, a precursor or a large ligand, or was on Mo or a compound.", "No measured case had B, Si, P, a bare cluster or a C–C scission, and the error in an energy of formation grows with each atom.", "A random 75 early fragments were searched again, about three times as hard and from another seed. In rev-vdW-DF2 that found a state over 0.1 eV lower (3% of a mean formation energy) in 6 of them, by at most 0.8 eV. The larger ones among them had had about 50 to 65 starts on PET-MAD, where later ones have 112."], "formation_energy_eV": {"reaction": "BH3(g) + H2O(g) → BO* + 2.5 H2(g)", "rev-vdW-DF2": -1.66, "r²SCAN+rVV10": -1.65, "optB88-vdW": -1.65, "RPBE": -1.16, "range": "0.50 eV, 33% of their mean size (0.01 eV without RPBE)", "signs": "agree"}, "in_rev-vdW-DF2": {"bonded": "B to 1 Mo and 2 Si; O to 1 Si", "bonds_to_the_slab_Å": {"B1–Si(s)": [2.05, 2.13], "B1–Mo(s)": [2.18], "O2–Si(s)": [1.77]}, "own_bonds_Å": {"B1–O2": 1.34}, "bader_charge_e": -1.25, "bader_charges_e": {"B1": 0.37, "O2": -1.62}, "work_function_eV": {"clean": 4.58, "with_it": 4.7}, "d_band_centre_of_the_bonded_atoms_when_clean_eV": -0.28, "largest_move_of_a_slab_atom_Å": 0.5, "poses_and_their_eV_above_it_on_the_structures_mesh": [["B to 1 Mo and 2 Si; O to 1 Si", 0.0], ["B to 1 Si", 0.1], ["B to 1 Mo and 4 Si; O to 1 Si", 0.25], ["B to 1 Mo and 1 Si", 0.32]], "structure_Å": "B1 0.00 0.00 0.68; O2 0.97 0.28 1.57; Mo(s) -0.15 -1.22 -1.11; Si(s) -1.10 1.31 -0.44; Si(s) 2.07 0.14 0.19"}, "run_times": ["a search for a fragment's poses with the learned potential PET-MAD (86 atoms): 212 s on 16 vCPUs (Intel Xeon).", "relaxations with a learned potential, and not DFT (86 atoms): 7 s on one shared H100.", "rev-vdW-DF2 relaxation of a slab, 6 runs (84 to 86 atoms): 23 to 254 s each on 16 vCPUs (AMD EPYC, Intel Xeon).", "rev-vdW-DF2 single point on a slab, with a search for lower electronic states, 3 runs (84 to 86 atoms): 16 to 285 s each on 16 vCPUs (AMD EPYC, Intel Xeon).", "r²SCAN+rVV10 single point on a slab, with a search for lower electronic states, 2 runs (84 to 86 atoms): 92 to 144 s each on 16 vCPUs (AMD EPYC).", "optB88-vdW single point on a slab, with a search for lower electronic states, 2 runs (84 to 86 atoms): 29 to 65 s each on 16 vCPUs (AMD EPYC, Intel Xeon).", "RPBE single point on a slab, with a search for lower electronic states, 2 runs (84 to 86 atoms): 30 to 41 s each on 16 vCPUs (AMD EPYC).", "rev-vdW-DF2 force constants of an adsorbate by finite differences in the DFT code (86 atoms): 519 s on 16 vCPUs (Intel Xeon)."]}